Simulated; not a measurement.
{"material": "amorphous SiO₂/largely crystalline HfO₂ with an oxide layer of 75% Ga and 25% Sm", "family": "dipole layers between amorphous silica and largely crystalline hafnia", "design": {"dopant": "Ga", "codopant": "Sm", "share": 25}, "added_cations_1e14_per_cm2": {"Ga": 5.44, "Sm": 1.81}, "method": "Learned potentials made this structure. NEP89 quenched the two films, and PET-MAD relaxed them, and then, with every mass set to 25 u, melted the middle of the stack at 5000 K, held it at 3200 K for 4.5 ps, cooled it to 1400 K in 9 ps and then to 100 K, and relaxed it. r²SCAN in our DFT code at 500 eV (PAW, Γ point, dipole correction) then relaxed it for up to 12 steps, towards 0.12 eV/Å. Atoms tagged 0 stayed where the potentials put them, and those tagged 2 moved as one body. The undoped stacks' and crystalline oxides' values were calculated beforehand in our DFT code, with the same PAW files. A threshold shift is the vacuum step of a blank, which is the same stack with a layer of HfO₂, less this stack's. The learned potential is poor for open 4f shells, so it melted Y in place of Sm, and only the DFT relaxation tells the two apart. There Sm is trivalent, with its 4f electrons held in the core, so their levels are left out of the gap.", "check_against_measurements": "This method missed its check: for six elements, differences between mean shifts were 0.32 V off, where 0.25 was allowed and predicting no change gives 0.44. That supports a large change's direction, and not its size. The other quantities are unchecked. No measured shift was compared for Ga. No measured shift was compared for Sm.", "limits": "There is no silicon channel, gate metal or fixed charge, and the layer was put at the interface by hand. The potentials have no explicit long-range electrostatics. PET-MAD's energies favour large dipoles more than r²SCAN's do, so it probably exaggerates differences between layers. The slab's free faces can set its gap. The melt's height is fixed by an assumed volume for each oxide, which the added thickness mostly repeats.", "note": "This is one small glass. Its step scatters from glass to glass by 0.6 to 1.2 V, depending on the layer, so only the mean of many is a prediction. A state's shares are as our DFT code divides it among the atoms, and another division would give other shares.", "caution": "Some of these results are doubtful; see the notes after them.", "zero_of_the_shifts": "The blank only adds HfO₂ to HfO₂, which should shift nothing, yet its vacuum step lies 0.26 ± 0.05 V from that of the stack with no layer, for an unknown cause. So the zero of these shifts is unsure by about that much, and those from the blank were mostly more negative than the measured ones. This layer's mean shift is negative from the blank and positive from the stack with no layer, so the calculation doesn't show which way it moves a threshold.", "threshold_shift_of_all_cells_V": {"mean": -0.118, "standard_error": 0.086, "cells": 127, "mean_from_the_stack_with_no_layer": 0.145}, "r2SCAN": {"vacuum_step_hafnia_less_silica_eV": -0.681, "slab_gap_eV": 3.842, "highest_filled_state_shares": {"O": 0.96, "Si": 0.0, "Hf": 0.04, "Ga": 0.0, "Sm": 0.0}, "lowest_empty_state_shares": {"O": 0.55, "Si": 0.02, "Hf": 0.23, "Ga": 0.19, "Sm": 0.02}, "threshold_shift_V": -0.963, "largest_force_left_eV_per_angstrom": 0.075, "dopants": {"Ga": {"effective_coordination_number": 4.02, "oxygen_bond_angstrom": 1.89, "share_of_its_oxygens_on_Si": 0.0, "share_of_its_oxygens_on_Hf": 0.85}, "Sm": {"effective_coordination_number": 6.62, "oxygen_bond_angstrom": 2.432, "share_of_its_oxygens_on_Si": 0.15, "share_of_its_oxygens_on_Hf": 0.69}}, "Si_O_Si_bridges": 47, "oxygens_on_one_Si": 2, "O_O_bonds": 0}, "structure_from_the_learned_potentials": {"cell_angstrom": [10.5, 10.5, 29.0], "elements": "O Si Si O O Si Si O O Si O O Si O O O O O Si O O O O O O O O O Si O O Si O O O Si Si O O O Si O O O Si O O Si O O Si Si Si O Si O O O O Si O O Si Si Si O Si Si O O O O O O Hf O Hf Hf O O O O Hf Hf O Hf O O O O O O Hf Hf O O Hf Hf O O Hf O O Hf Hf O O O O Hf Hf O O Hf O O Hf O O O O O Hf O O Hf O Hf O Hf O O O O Hf O O O Hf O O O O Hf O Ga O O O Ga Sm Ga O Ga O O O O O Ga O O Sm Ga", "tags": "01110100000101101000111101010101000000001111011110100011100101011101100111221122212122111222121122112212222111121121112212121211122222121122112111111111111111111111", "positions_angstrom": [[0.079, 10.281, 7.785], [8.195, 3.188, 11.743], [7.062, 5.686, 10.748], [0.998, 3.614, 9.933], [1.404, 2.57, 7.581], [6.636, 3.175, 9.229], [5.028, 10.358, 7.149], [2.867, 2.865, 5.471], [10.083, 4.404, 7.805], [9.795, 4.608, 6.193], [2.537, 8.238, 8.553], [7.767, 2.608, 10.298], [1.362, 2.436, 5.96], [8.902, 8.538, 11.841], [4.269, 0.383, 11.002], [9.0, 10.304, 5.626], [7.62, 7.061, 10.153], [5.268, 10.115, 8.728], [1.043, 3.939, 8.381], [8.203, 4.44, 5.842], [8.607, 9.217, 9.295], [5.751, 6.108, 11.63], [1.438, 1.909, 11.817], [0.596, 8.847, 10.291], [4.459, 1.349, 6.846], [0.18, 10.293, 12.385], [0.972, 0.906, 5.569], [4.459, 8.2, 10.478], [0.024, 10.211, 6.148], [2.891, 3.461, 16.082], [4.045, 9.175, 6.616], [4.576, 1.998, 11.182], [6.815, 3.069, 7.625], [0.403, 8.743, 5.626], [2.076, 5.134, 7.986], [9.358, 0.05, 8.837], [3.682, 5.298, 8.208], [0.218, 3.483, 5.433], [10.279, 6.094, 5.744], [7.656, 1.917, 5.506], [4.361, 6.652, 10.967], [0.719, 7.464, 12.528], [8.19, 4.825, 11.566], [3.412, 3.15, 11.079], [0.621, 7.326, 6.366], [3.966, 5.62, 9.773], [5.226, 2.178, 12.636], [5.103, 9.684, 10.281], [6.592, 9.491, 10.937], [2.228, 7.192, 6.156], [0.009, 8.768, 11.828], [4.264, 2.882, 6.317], [7.805, 0.562, 6.371], [8.265, 0.832, 7.916], [0.018, 1.196, 11.58], [5.372, 2.364, 9.797], [6.588, 4.771, 9.506], [6.435, 10.212, 6.367], [4.238, 3.925, 7.574], [1.621, 6.293, 11.814], [4.31, 6.599, 7.455], [1.303, 6.446, 10.216], [3.308, 7.849, 7.165], [1.844, 3.378, 11.286], [1.144, 7.742, 9.229], [9.952, 0.89, 10.092], [7.058, 3.302, 6.054], [7.887, 8.589, 10.58], [3.196, 6.587, 12.096], [5.545, 3.432, 5.438], [0.199, 7.421, 7.951], [9.584, 2.435, 12.138], [7.591, 3.611, 15.913], [2.402, 5.647, 17.745], [4.208, 3.795, 22.041], [0.326, 3.798, 23.516], [5.724, 9.03, 19.344], [3.654, 7.372, 17.646], [5.623, 5.55, 21.559], [3.094, 5.545, 21.753], [2.768, 0.294, 23.564], [4.281, 9.381, 17.771], [6.872, 2.044, 23.142], [8.652, 3.697, 17.863], [8.345, 5.545, 21.754], [6.872, 9.043, 23.142], [10.345, 4.139, 16.692], [1.727, 0.366, 19.395], [6.863, 0.237, 19.754], [8.017, 7.293, 23.566], [5.577, 3.798, 23.514], [5.621, 2.048, 21.556], [3.512, 3.849, 18.027], [1.623, 9.042, 23.143], [4.097, 6.66, 15.776], [9.54, 3.582, 19.749], [1.622, 5.544, 23.144], [4.209, 7.295, 22.043], [7.244, 9.27, 17.84], [8.412, 0.413, 16.218], [1.622, 2.044, 23.142], [0.327, 0.298, 23.515], [9.751, 7.571, 19.774], [9.46, 3.795, 22.042], [9.459, 7.296, 22.042], [0.326, 7.299, 23.518], [0.372, 2.049, 21.558], [7.577, 3.044, 13.25], [9.666, 0.329, 19.948], [8.496, 7.557, 18.288], [5.925, 5.842, 19.371], [3.095, 9.044, 21.754], [10.159, 8.991, 14.846], [6.014, 2.571, 14.44], [8.018, 0.294, 23.564], [1.703, 3.001, 18.396], [8.335, 0.465, 18.37], [7.25, 2.328, 18.412], [2.767, 7.292, 23.566], [3.094, 2.046, 21.753], [5.225, 4.836, 17.653], [8.344, 9.045, 21.754], [10.384, 0.061, 15.975], [2.768, 3.794, 23.567], [9.877, 6.904, 16.858], [9.458, 0.296, 22.041], [1.945, 8.26, 18.281], [5.575, 1.85, 19.506], [4.407, 0.209, 19.951], [4.208, 0.296, 22.041], [5.576, 0.299, 23.514], [0.373, 5.549, 21.559], [8.344, 2.046, 21.752], [5.576, 7.298, 23.517], [0.63, 9.114, 19.405], [0.373, 9.048, 21.558], [7.794, 5.534, 18.214], [4.634, 3.801, 19.878], [6.873, 5.544, 23.143], [5.623, 9.048, 21.559], [7.086, 7.471, 19.853], [5.957, 0.73, 15.2], [8.018, 3.794, 23.566], [0.431, 2.026, 19.515], [4.212, 1.878, 17.998], [6.951, 9.834, 15.836], [7.344, 8.076, 15.469], [5.749, 7.237, 17.779], [1.781, 0.66, 16.711], [3.097, 0.312, 18.078], [9.367, 3.861, 14.597], [3.282, 5.089, 15.129], [4.371, 7.214, 19.787], [9.149, 7.51, 15.117], [0.127, 1.94, 15.107], [9.833, 1.823, 17.794], [1.432, 4.696, 12.192], [5.012, 4.334, 14.708], [8.609, 5.874, 14.589], [0.841, 5.764, 16.669], [1.502, 5.571, 14.95], [9.864, 9.462, 17.817], [6.301, 5.876, 15.898], [1.282, 2.556, 16.46]]}, "structure_after_r2SCAN": {"cell_angstrom": [10.5, 10.5, 29.0], "elements": "O Si Si O O Si Si O O Si O O Si O O O O O Si O O O O O O O O O Si O O Si O O O Si Si O O O Si O O O Si O O Si O O Si Si Si O Si O O O O Si O O Si Si Si O Si Si O O O O O O Hf O Hf Hf O O O O Hf Hf O Hf O O O O O O Hf Hf O O Hf Hf O O Hf O O Hf Hf O O O O Hf Hf O O Hf O O Hf O O O O O Hf O O Hf O Hf O Hf O O O O Hf O O O Hf O O O O Hf O Ga O O O Ga Sm Ga O Ga O O O O O Ga O O Sm Ga", "tags": "01110100000101101000111101010101000000001111011110100011100101011101100111221122212122111222121122112212222111121121112212121211122222121122112111111111111111111111", "positions_angstrom": [[0.079, 10.281, 7.785], [8.112, 3.142, 11.678], [7.044, 5.668, 10.73], [0.925, 3.613, 9.926], [1.404, 2.57, 7.581], [6.577, 3.156, 9.209], [5.028, 10.358, 7.149], [2.867, 2.865, 5.471], [10.083, 4.404, 7.805], [9.795, 4.608, 6.193], [2.537, 8.238, 8.553], [7.708, 2.557, 10.239], [1.362, 2.436, 5.96], [8.881, 8.5, 11.812], [4.197, 0.344, 10.944], [9.0, 10.304, 5.626], [7.579, 7.049, 10.118], [5.268, 10.115, 8.728], [1.043, 3.939, 8.381], [8.203, 4.44, 5.842], [8.599, 9.216, 9.286], [5.74, 6.084, 11.626], [1.391, 1.931, 11.843], [0.581, 8.849, 10.293], [4.459, 1.349, 6.846], [0.13, 10.302, 12.371], [0.972, 0.906, 5.569], [4.461, 8.175, 10.457], [0.024, 10.211, 6.148], [2.542, 3.424, 15.891], [4.045, 9.175, 6.616], [4.494, 1.965, 11.087], [6.815, 3.069, 7.625], [0.403, 8.743, 5.626], [2.076, 5.134, 7.986], [9.358, 0.05, 8.837], [3.682, 5.298, 8.208], [0.218, 3.483, 5.433], [10.279, 6.094, 5.744], [7.656, 1.917, 5.506], [4.355, 6.638, 10.964], [0.715, 7.468, 12.515], [8.187, 4.787, 11.504], [3.337, 3.118, 10.94], [0.621, 7.326, 6.366], [3.952, 5.61, 9.772], [5.126, 2.174, 12.52], [5.085, 9.665, 10.27], [6.576, 9.485, 10.93], [2.228, 7.192, 6.156], [-0.018, 8.768, 11.835], [4.264, 2.882, 6.317], [7.805, 0.562, 6.371], [8.265, 0.832, 7.916], [-0.02, 1.21, 11.581], [5.305, 2.324, 9.71], [6.532, 4.747, 9.507], [6.435, 10.212, 6.367], [4.238, 3.925, 7.574], [1.613, 6.306, 11.795], [4.31, 6.599, 7.455], [1.303, 6.45, 10.201], [3.308, 7.849, 7.165], [1.801, 3.376, 11.256], [1.139, 7.753, 9.23], [9.952, 0.898, 10.08], [7.058, 3.302, 6.054], [7.863, 8.573, 10.557], [3.185, 6.594, 12.088], [5.545, 3.432, 5.438], [0.199, 7.421, 7.951], [9.523, 2.444, 12.089], [7.245, 3.64, 15.693], [1.98, 5.62, 17.568], [3.802, 3.768, 21.812], [-0.08, 3.771, 23.286], [5.324, 9.001, 19.11], [3.263, 7.326, 17.423], [5.217, 5.523, 21.329], [2.687, 5.518, 21.524], [2.361, 0.267, 23.335], [3.88, 9.342, 17.551], [6.465, 2.017, 22.912], [8.264, 3.68, 17.646], [7.939, 5.518, 21.524], [6.466, 9.016, 22.912], [9.964, 4.146, 16.571], [1.327, 0.335, 19.197], [6.464, 0.207, 19.511], [7.611, 7.266, 23.336], [5.17, 3.771, 23.284], [5.214, 2.021, 21.327], [3.112, 3.826, 17.854], [1.216, 9.016, 22.914], [3.614, 6.633, 15.531], [9.13, 3.542, 19.532], [1.216, 5.517, 22.915], [3.803, 7.268, 21.813], [6.876, 9.242, 17.603], [8.055, 0.396, 15.981], [1.216, 2.017, 22.912], [-0.08, 0.271, 23.286], [9.359, 7.545, 19.549], [9.053, 3.768, 21.812], [9.052, 7.27, 21.812], [-0.081, 7.272, 23.288], [-0.035, 2.022, 21.329], [7.423, 2.998, 13.125], [9.254, 0.305, 19.72], [8.093, 7.527, 18.091], [5.524, 5.821, 19.154], [2.688, 9.017, 21.524], [9.841, 8.98, 14.628], [5.823, 2.628, 14.359], [7.611, 0.267, 23.335], [1.308, 2.968, 18.197], [7.944, 0.447, 18.139], [6.849, 2.306, 18.174], [2.361, 7.265, 23.337], [2.688, 2.02, 21.523], [4.739, 4.909, 17.442], [7.938, 9.018, 21.524], [10.031, 0.045, 15.779], [2.362, 3.767, 23.338], [9.446, 6.896, 16.627], [9.052, 0.269, 21.811], [1.546, 8.218, 18.059], [5.198, 1.82, 19.284], [4.002, 0.184, 19.711], [3.801, 0.269, 21.811], [5.169, 0.272, 23.285], [-0.033, 5.522, 21.33], [7.938, 2.019, 21.522], [5.169, 7.271, 23.288], [0.241, 9.085, 19.183], [-0.034, 9.021, 21.328], [7.372, 5.503, 17.999], [4.262, 3.773, 19.652], [6.466, 5.517, 22.914], [5.216, 9.021, 21.329], [6.684, 7.447, 19.629], [5.577, 0.806, 15.102], [7.612, 3.767, 23.337], [0.022, 1.989, 19.297], [3.812, 1.865, 17.798], [6.556, 9.87, 15.626], [6.938, 8.155, 15.156], [5.362, 7.258, 17.548], [1.43, 0.609, 16.53], [2.726, 0.276, 17.909], [9.258, 4.014, 14.361], [2.883, 5.021, 14.937], [3.978, 7.188, 19.56], [8.741, 7.572, 14.893], [-0.181, 1.928, 14.929], [9.441, 1.794, 17.569], [1.436, 4.704, 12.162], [4.643, 4.297, 14.499], [8.175, 5.957, 14.343], [0.436, 5.767, 16.523], [1.038, 5.433, 14.78], [9.502, 9.456, 17.593], [5.961, 5.911, 15.63], [0.972, 2.484, 16.28]]}, "notes_on_the_results": {"known_limit": "Where our DFT code holds a lanthanide's 4f shell in the core, it uses pslibrary's PAW files with an added f projector. That projector was set by agreement with VASP, so a repeat in VASP isn't wholly independent. "}, "run_times": ["melt and quench of 2 cells with the learned potential PET-MAD, 64 runs (164 atoms): 2,119 to 5,181 s each on 4 vCPUs (AMD EPYC, Intel Xeon).", "r²SCAN relaxation in our DFT code, 128 runs (164 atoms): 123 to 855 s each on 16 vCPUs (AMD EPYC, Intel Xeon).", "HSE06 single point in our DFT code, 4 runs (164 atoms): 440 to 937 s each on 16 vCPUs (AMD EPYC, Intel Xeon)."]}